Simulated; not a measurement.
{"material": "Cu₃Au(111) on MoC(10−10) (tungsten carbide structure)", "family": "metal films on conducting carbides and nitrides", "design": {"metal": "Cu3Au(111)", "substrate": "MoC(10-10)"}, "interface": "Cu₃Au(111) on MoC(10−10) (tungsten carbide structure)", "metal_structure": "L1₂", "model": "A clean film on a clean face, at 0 K. It is strained to a common cell with at least six of its atoms to a layer, and never to a smaller one or a multiple of that, even where the two lattices match, so it usually meets the face at many different sites. The work of adhesion is the work to part them, or twice the metal's surface energy if that is less. The contact angle follows from it by the Young–Dupré equation.", "method": "r²SCAN+rVV10 with PAW at 450 eV, in the DFT code. The learned potential PET-MAD searched for the face's reconstruction and the film's placing, and DFT relaxed the lowest that it found, with the ceramic's lower half held and the film's outer layers rigid. There is no dipole correction. Each material's crystal and surface energy, and an insulator's band edges, were calculated once beforehand, and aren't among this design's timed runs.", "check_against_measurements": {"summary": "The work of adhesion was compared with published wetting, mostly read at second hand (Samsonov 1980, Xiao 1996, Nicholas 1998, Frage 2002, and others). Nearly all is of liquid drops, whose works were divided by 0.78, the median ratio of the liquids' measured tensions to the calculated surface energies. Only six pairs on these crystals were scored, too few for a verdict. Changes between Ag, Cu, Co and Ni on TiN were 0.89 J/m² off, against 1.68 for predicting none. The one change of substrate was 2.7 J/m² off, against a single doubtful angle for Co on ZrN, so the least change is supported only for a change of metal. On TiN and TiC, Ag, Cu, Co and Sn came out 0.5 to 1.2 J/m² too high. Pairs that reacted in the laboratory or were disputed were left out, though some are allowed here, such as Co on TiC. The angle was not scored, and the height is unchecked. Those six are all on the rock salt structure. Two that were found later, Cu on Mo₂C and Ag on Ti₂SnC, were missed by 0.1 and 0.2 J/m². The second was calculated to wet fully, so its value is just twice silver's surface energy. The other structures are unchecked, as are films of Sb, Bi and compounds.", "properties": {"work of adhesion": {"bar": "missed, with an error in a change of 1.30 J/m² where at most 0.45 was allowed, on 4 independent changes where 8 were needed", "least_change_taken_as_resolved": "1.5 J/m²"}}}, "warnings": ["The film is perfectly ordered, and none of its elements is let gather at a face. Its contact angle is only formal."], "work_of_adhesion_J_per_m2": 3.2, "work_to_part_J_per_m2": 3.2, "work_to_part_before_sides_relax_J_per_m2": 3.52, "work_to_part_by_PET_MAD_J_per_m2": 2.6, "given_back_as_sides_relax_J_per_m2": {"film": 0.13, "ceramic": 0.19}, "contact_angle_degrees": 15, "metal_surface_energy_J_per_m2": 1.63, "ceramic_surface_energy_mean_of_both_faces_J_per_m2": 3.73, "first_layer_above_highest_ceramic_atom_angstrom": 1.7, "first_layer_to_nearest_ceramic_atom": {"Au–Mo": {"least_angstrom": 2.78, "mean_angstrom": 2.93, "film_atoms": 5, "film_atoms_near_the_least": 5, "near_means_within_angstrom": 0.35}, "Au–C": {"least_angstrom": 2.14, "mean_angstrom": 2.29, "film_atoms": 5, "film_atoms_near_the_least": 4, "near_means_within_angstrom": 0.35}, "Cu–Mo": {"least_angstrom": 2.7, "mean_angstrom": 2.83, "film_atoms": 15, "film_atoms_near_the_least": 14, "near_means_within_angstrom": 0.35}, "Cu–C": {"least_angstrom": 1.94, "mean_angstrom": 2.08, "film_atoms": 15, "film_atoms_near_the_least": 14, "near_means_within_angstrom": 0.35}}, "in_the_top_angstrom_of_a_cell_of_the_bare_face": "1 C and 1 Mo", "area_angstrom2": 122.7, "film_principal_strains": [0.0247, 0.0013], "angle_as_laid_between_film_shortest_in_plane_bond_and_face_shortest_repeat_degrees": 19.0, "k_mesh": [3, 2, 1], "crystals": ["MoC is indexed in P-6m2, with a = 2.906 Å, c = 2.815 Å, as DFT relaxed it. It started from the Materials Project's entry mp-2305, which PET-MAD relaxed first.", "Cu₃Au is indexed in Pm-3m, with a = 3.716 Å, as DFT relaxed it. It started from the Crystallography Open Database's entry 9013496, which PET-MAD relaxed first."], "structure_relaxed_by_PET_MAD": {"cell_angstrom": [[-8.718, 2.815, 0.0], [0.0, -14.074, 0.0], [0.0, 0.0, 27.591]], "elements": ["Mo", "Mo", "Mo", "Mo", "Mo", "Mo", "Mo", "Mo", "Mo", "Mo", "Mo", "Mo", "Mo", "Mo", "Mo", "C", "C", "C", "C", "C", "C", "C", "C", "C", "C", "C", "C", "C", "C", "C", "Mo", "Mo", "Mo", "Mo", "Mo", "Mo", "Mo", "Mo", "Mo", "Mo", "Mo", "Mo", "Mo", "Mo", "Mo", "C", "C", "C", "C", "C", "C", "C", "C", "C", "C", "C", "C", "C", "C", "C", "Mo", "Mo", "Mo", "Mo", "Mo", "Mo", "Mo", "Mo", "Mo", "Mo", "Mo", "Mo", "Mo", "Mo", "Mo", "C", "C", "C", "C", "C", "C", "C", "C", "C", "C", "C", "C", "C", "C", "C", "Mo", "Mo", "Mo", "Mo", "Mo", "Mo", "Mo", "Mo", "Mo", "Mo", "Mo", "Mo", "Mo", "Mo", "Mo", "C", "C", "C", "C", "C", "C", "C", "C", "C", "C", "C", "C", "C", "C", "C", "Cu", "Cu", "Cu", "Cu", "Cu", "Cu", "Cu", "Cu", "Cu", "Cu", "Cu", "Cu", "Cu", "Cu", "Cu", "Au", "Au", "Au", "Au", "Au", "Cu", "Cu", "Cu", "Cu", "Cu", "Cu", "Cu", "Cu", "Cu", "Cu", "Cu", "Cu", "Cu", "Cu", "Cu", "Au", "Au", "Au", "Au", "Au", "Cu", "Cu", "Cu", "Cu", "Cu", "Cu", "Cu", "Cu", "Cu", "Cu", "Cu", "Cu", "Cu", "Cu", "Cu", "Au", "Au", "Au", "Au", "Au", "Cu", "Cu", "Cu", "Cu", "Cu", "Cu", "Cu", "Cu", "Cu", "Cu", "Cu", "Cu", "Cu", "Cu", "Cu", "Au", "Au", "Au", "Au", "Au"], "positions_angstrom": [[-1.448, -9.851, 5.885], [-4.354, -9.851, 5.885], [-7.26, -9.851, 5.885], [-1.448, -7.036, 5.885], [-4.354, -7.036, 5.885], [-7.26, -7.036, 5.885], [-1.448, -4.221, 5.885], [-4.354, -4.221, 5.885], [-7.26, -4.221, 5.885], [-1.448, -1.406, 5.885], [-4.354, -1.406, 5.885], [-7.26, -1.406, 5.885], [-1.448, -12.666, 5.885], [-4.354, -12.666, 5.885], [-7.26, 1.409, 5.885], [-2.902, -8.444, 5.5], [-5.808, -8.444, 5.5], [-8.713, -8.444, 5.5], [-2.902, -5.629, 5.5], [-5.808, -5.629, 5.5], [-8.713, -5.629, 5.5], [-2.902, -2.814, 5.5], [-5.808, -2.814, 5.5], [-8.713, -2.814, 5.5], [-2.902, 0.001, 5.5], [-5.808, 0.001, 5.5], [-8.713, 0.001, 5.5], [-2.902, -11.258, 5.5], [-5.808, -11.258, 5.5], [-8.713, -11.258, 5.5], [-8.718, -8.445, 8.004], [-2.906, -11.26, 8.004], [-5.812, -11.26, 8.004], [-8.718, -5.63, 8.004], [-2.906, -8.445, 8.004], [-5.812, -8.445, 8.004], [-8.718, -2.815, 8.004], [-2.906, -5.63, 8.004], [-5.812, -5.63, 8.004], [-8.718, -0.0, 8.004], [-2.906, -2.815, 8.004], [-5.812, -2.815, 8.004], [-8.718, 2.814, 8.004], [-2.906, -0.0, 8.004], [-5.812, -0.0, 8.004], [-1.453, -9.852, 8.832], [-4.359, -9.852, 8.832], [-7.265, -9.852, 8.832], [-1.453, -7.037, 8.832], [-4.359, -7.037, 8.832], [-7.265, -7.037, 8.832], [-1.453, -4.222, 8.832], [-4.359, -4.222, 8.832], [-7.265, -4.222, 8.832], [-1.453, -1.408, 8.832], [-4.359, -1.408, 8.832], [-7.265, -1.408, 8.832], [-1.453, -12.667, 8.832], [-4.359, 1.407, 8.832], [-7.265, 1.407, 8.832], [-1.455, -11.261, 10.515], [-4.36, -11.261, 10.517], [-7.268, -11.261, 10.517], [-1.454, -8.446, 10.498], [-4.361, -8.445, 10.498], [-7.268, -8.446, 10.505], [-1.454, -5.628, 10.497], [-4.359, -5.628, 10.502], [-7.266, -5.63, 10.502], [-1.453, -2.812, 10.516], [-4.355, -2.812, 10.51], [-7.264, -2.814, 10.498], [-1.454, -0.0, 10.525], [-4.356, 0.001, 10.518], [-7.265, 0.002, 10.516], [-2.91, -9.854, 11.332], [-5.818, -9.852, 11.328], [-0.009, -12.676, 11.363], [-2.91, -7.043, 11.313], [-5.818, -7.044, 11.336], [-0.003, -9.858, 11.343], [-2.905, -4.223, 11.346], [-5.807, -4.221, 11.34], [0.002, -7.037, 11.316], [-2.898, -1.404, 11.375], [-5.806, -1.413, 11.332], [0.002, -4.229, 11.326], [-2.903, -12.678, 11.377], [-5.812, 1.402, 11.356], [-0.005, -1.408, 11.376], [0.004, -11.256, 13.047], [-2.905, -11.252, 13.052], [-5.82, -11.261, 13.041], [0.0, -8.435, 13.028], [-2.914, -8.438, 13.018], [-5.809, -8.442, 13.039], [0.004, -5.635, 13.018], [-2.909, -5.64, 13.025], [-5.813, -5.631, 13.023], [0.003, -2.824, 13.049], [-2.909, -2.82, 13.062], [-5.819, -2.819, 13.039], [-0.006, -14.086, 13.079], [-2.905, 0.01, 13.088], [-5.806, 0.001, 13.049], [-1.453, -9.836, 13.73], [-4.387, -9.858, 13.686], [-7.274, -9.869, 13.694], [-1.459, -7.039, 13.66], [-4.361, -7.045, 13.694], [-7.275, -7.036, 13.812], [-1.453, -4.24, 13.698], [-4.353, -4.23, 13.826], [-7.272, -4.224, 13.709], [-1.471, -1.437, 13.917], [-4.362, -1.404, 13.717], [-7.246, -1.407, 13.68], [-1.436, -12.647, 13.86], [-4.358, -12.632, 13.838], [-7.268, 1.376, 13.839], [-13.676, -7.245, 15.587], [-8.506, -20.353, 15.69], [-6.79, -15.293, 15.613], [-10.219, -11.186, 15.507], [-11.996, -16.223, 15.625], [-5.881, -12.626, 15.472], [-9.518, -8.771, 15.618], [-7.588, -17.729, 15.59], [-10.877, -13.555, 15.726], [-12.818, -18.724, 15.609], [-12.141, -9.339, 15.643], [-6.867, -8.032, 15.594], [-13.633, -14.38, 15.579], [-8.413, -13.059, 15.567], [-10.278, -18.244, 15.617], [-7.559, -10.534, 15.762], [-11.106, -6.729, 15.729], [-9.388, -15.704, 15.719], [-12.908, -11.881, 15.762], [-5.891, -19.664, 15.878], [-7.925, -9.123, 17.841], [-11.406, -19.271, 17.795], [-9.602, -14.192, 17.823], [-13.149, -10.28, 17.803], [-6.155, -18.105, 17.85], [-8.77, -11.67, 17.775], [-12.283, -7.733, 17.804], [-10.52, -16.75, 17.8], [-5.319, -15.64, 17.827], [-7.062, -20.702, 17.866], [-6.138, -11.121, 17.806], [-9.668, -7.182, 17.832], [-7.913, -16.183, 17.792], [-11.381, -12.212, 17.831], [-13.093, -17.299, 17.856], [-10.546, -9.716, 17.785], [-5.299, -8.571, 17.749], [-12.226, -14.744, 17.781], [-7.013, -13.639, 17.741], [-8.78, -18.712, 17.772], [-7.305, -12.127, 19.946], [-10.792, -8.186, 19.946], [-9.048, -17.194, 19.946], [-12.536, -13.253, 19.946], [-5.561, -21.135, 19.946], [-6.433, -9.594, 19.946], [-9.92, -19.727, 19.946], [-8.177, -14.661, 19.946], [-11.664, -10.72, 19.946], [-13.407, -15.787, 19.946], [-9.048, -10.157, 19.946], [-12.536, -6.216, 19.946], [-10.792, -15.224, 19.946], [-5.561, -14.098, 19.946], [-7.305, -19.164, 19.946], [-13.407, -8.749, 19.946], [-8.177, -7.623, 19.946], [-6.433, -16.631, 19.946], [-9.92, -12.69, 19.946], [-11.664, -17.757, 19.946], [-13.698, -7.248, 22.091], [-8.467, -20.197, 22.091], [-6.724, -15.13, 22.091], [-10.211, -11.189, 22.091], [-11.954, -16.256, 22.091], [-5.852, -12.596, 22.091], [-9.339, -8.656, 22.091], [-7.596, -17.663, 22.091], [-11.083, -13.722, 22.091], [-12.826, -18.789, 22.091], [-11.954, -9.218, 22.091], [-6.724, -8.093, 22.091], [-13.698, -14.285, 22.091], [-8.467, -13.159, 22.091], [-10.211, -18.226, 22.091], [-7.596, -10.626, 22.091], [-11.083, -6.685, 22.091], [-9.339, -15.693, 22.091], [-12.826, -11.752, 22.091], [-5.852, -19.634, 22.091]]}, "structure_relaxed_by_DFT": {"cell_angstrom": [[-8.718, 2.815, 0.0], [0.0, -14.074, 0.0], [0.0, 0.0, 27.591]], "elements": ["Mo", "Mo", "Mo", "Mo", "Mo", "Mo", "Mo", "Mo", "Mo", "Mo", "Mo", "Mo", "Mo", "Mo", "Mo", "C", "C", "C", "C", "C", "C", "C", "C", "C", "C", "C", "C", "C", "C", "C", "Mo", "Mo", "Mo", "Mo", "Mo", "Mo", "Mo", "Mo", "Mo", "Mo", "Mo", "Mo", "Mo", "Mo", "Mo", "C", "C", "C", "C", "C", "C", "C", "C", "C", "C", "C", "C", "C", "C", "C", "Mo", "Mo", "Mo", "Mo", "Mo", "Mo", "Mo", "Mo", "Mo", "Mo", "Mo", "Mo", "Mo", "Mo", "Mo", "C", "C", "C", "C", "C", "C", "C", "C", "C", "C", "C", "C", "C", "C", "C", "Mo", "Mo", "Mo", "Mo", "Mo", "Mo", "Mo", "Mo", "Mo", "Mo", "Mo", "Mo", "Mo", "Mo", "Mo", "C", "C", "C", "C", "C", "C", "C", "C", "C", "C", "C", "C", "C", "C", "C", "Cu", "Cu", "Cu", "Cu", "Cu", "Cu", "Cu", "Cu", "Cu", "Cu", "Cu", "Cu", "Cu", "Cu", "Cu", "Au", "Au", "Au", "Au", "Au", "Cu", "Cu", "Cu", "Cu", "Cu", "Cu", "Cu", "Cu", "Cu", "Cu", "Cu", "Cu", "Cu", "Cu", "Cu", "Au", "Au", "Au", "Au", "Au", "Cu", "Cu", "Cu", "Cu", "Cu", "Cu", "Cu", "Cu", "Cu", "Cu", "Cu", "Cu", "Cu", "Cu", "Cu", "Au", "Au", "Au", "Au", "Au", "Cu", "Cu", "Cu", "Cu", "Cu", "Cu", "Cu", "Cu", "Cu", "Cu", "Cu", "Cu", "Cu", "Cu", "Cu", "Au", "Au", "Au", "Au", "Au"], "positions_angstrom": [[-1.448, -9.851, 5.885], [-4.354, -9.851, 5.885], [-7.26, -9.851, 5.885], [-1.448, -7.036, 5.885], [-4.354, -7.036, 5.885], [-7.26, -7.036, 5.885], [-1.448, -4.221, 5.885], [-4.354, -4.221, 5.885], [-7.26, -4.221, 5.885], [-1.448, -1.406, 5.885], [-4.354, -1.406, 5.885], [-7.26, -1.406, 5.885], [-1.448, -12.666, 5.885], [-4.354, -12.666, 5.885], [-7.26, 1.409, 5.885], [-2.902, -8.444, 5.5], [-5.808, -8.444, 5.5], [-8.713, -8.444, 5.5], [-2.902, -5.629, 5.5], [-5.808, -5.629, 5.5], [-8.713, -5.629, 5.5], [-2.902, -2.814, 5.5], [-5.808, -2.814, 5.5], [-8.713, -2.814, 5.5], [-2.902, 0.001, 5.5], [-5.808, 0.001, 5.5], [-8.713, 0.001, 5.5], [-2.902, -11.258, 5.5], [-5.808, -11.258, 5.5], [-8.713, -11.258, 5.5], [-8.718, -8.445, 8.004], [-2.906, -11.26, 8.004], [-5.812, -11.26, 8.004], [-8.718, -5.63, 8.004], [-2.906, -8.445, 8.004], [-5.812, -8.445, 8.004], [-8.718, -2.815, 8.004], [-2.906, -5.63, 8.004], [-5.812, -5.63, 8.004], [-8.718, -0.0, 8.004], [-2.906, -2.815, 8.004], [-5.812, -2.815, 8.004], [-8.718, 2.814, 8.004], [-2.906, -0.0, 8.004], [-5.812, -0.0, 8.004], [-1.453, -9.852, 8.832], [-4.359, -9.852, 8.832], [-7.265, -9.852, 8.832], [-1.453, -7.037, 8.832], [-4.359, -7.037, 8.832], [-7.265, -7.037, 8.832], [-1.453, -4.222, 8.832], [-4.359, -4.222, 8.832], [-7.265, -4.222, 8.832], [-1.453, -1.408, 8.832], [-4.359, -1.408, 8.832], [-7.265, -1.408, 8.832], [-1.453, -12.667, 8.832], [-4.359, 1.407, 8.832], [-7.265, 1.407, 8.832], [-1.454, -11.26, 10.53], [-4.358, -11.261, 10.527], [-7.268, -11.259, 10.53], [-1.452, -8.444, 10.51], [-4.361, -8.444, 10.512], [-7.266, -8.444, 10.522], [-1.453, -5.626, 10.508], [-4.361, -5.626, 10.517], [-7.263, -5.628, 10.518], [-1.454, -2.809, 10.528], [-4.357, -2.811, 10.523], [-7.263, -2.811, 10.51], [-1.454, 0.002, 10.537], [-4.356, 0.003, 10.531], [-7.266, 0.006, 10.525], [-2.908, -9.848, 11.343], [-5.815, -9.851, 11.341], [-0.005, -12.668, 11.37], [-2.909, -7.036, 11.323], [-5.815, -7.035, 11.356], [0.001, -9.852, 11.355], [-2.908, -4.216, 11.355], [-5.808, -4.216, 11.356], [0.004, -7.029, 11.326], [-2.901, -1.398, 11.377], [-5.809, -1.399, 11.341], [0.003, -4.218, 11.334], [-2.906, -12.665, 11.382], [-5.812, 1.41, 11.369], [-0.003, -1.401, 11.381], [0.007, -11.247, 13.038], [-2.902, -11.239, 13.039], [-5.817, -11.25, 13.027], [-0.002, -8.426, 13.005], [-2.912, -8.428, 12.994], [-5.804, -8.436, 13.021], [0.004, -5.632, 12.991], [-2.904, -5.634, 13.003], [-5.812, -5.623, 13.025], [-0.002, -2.824, 13.031], [-2.915, -2.817, 13.045], [-5.82, -2.81, 13.018], [-0.008, -14.076, 13.062], [-2.903, 0.013, 13.066], [-5.81, 0.004, 13.03], [-1.446, -9.827, 13.696], [-4.376, -9.842, 13.671], [-7.266, -9.852, 13.668], [-1.454, -7.032, 13.628], [-4.356, -7.031, 13.685], [-7.28, -7.025, 13.806], [-1.453, -4.232, 13.66], [-4.345, -4.214, 13.807], [-7.271, -4.218, 13.695], [-1.461, -1.42, 13.888], [-4.362, -1.399, 13.676], [-7.251, -1.405, 13.667], [-1.446, -12.641, 13.843], [-4.365, -12.621, 13.823], [-7.267, 1.38, 13.816], [-13.683, -7.22, 15.538], [-8.509, -20.386, 15.617], [-6.785, -15.288, 15.567], [-10.219, -11.196, 15.457], [-12.011, -16.241, 15.59], [-5.876, -12.624, 15.452], [-9.522, -8.799, 15.585], [-7.609, -17.73, 15.544], [-10.886, -13.56, 15.672], [-12.838, -18.751, 15.566], [-12.121, -9.364, 15.59], [-6.855, -8.048, 15.548], [-13.628, -14.396, 15.541], [-8.419, -13.047, 15.525], [-10.278, -18.241, 15.568], [-7.548, -10.547, 15.683], [-11.11, -6.758, 15.639], [-9.388, -15.695, 15.64], [-12.921, -11.884, 15.672], [-5.906, -19.667, 15.808], [-7.908, -9.132, 17.767], [-11.388, -19.288, 17.72], [-9.595, -14.206, 17.764], [-13.143, -10.291, 17.735], [-6.143, -18.107, 17.775], [-8.756, -11.671, 17.718], [-12.265, -7.74, 17.736], [-10.509, -16.758, 17.726], [-5.298, -15.644, 17.756], [-7.049, -20.706, 17.798], [-6.133, -11.126, 17.74], [-9.655, -7.194, 17.749], [-7.908, -16.194, 17.723], [-11.385, -12.212, 17.758], [-13.086, -17.302, 17.774], [-10.538, -9.73, 17.726], [-5.285, -8.578, 17.692], [-12.208, -14.745, 17.72], [-7.007, -13.654, 17.678], [-8.772, -18.726, 17.696], [-7.304, -12.133, 19.851], [-10.791, -8.192, 19.851], [-9.048, -17.2, 19.851], [-12.535, -13.259, 19.851], [-5.56, -21.14, 19.851], [-6.432, -9.599, 19.851], [-9.919, -19.733, 19.851], [-8.176, -14.666, 19.851], [-11.663, -10.725, 19.851], [-13.406, -15.792, 19.851], [-9.048, -10.162, 19.851], [-12.535, -6.221, 19.851], [-10.791, -15.229, 19.851], [-5.56, -14.103, 19.851], [-7.304, -19.17, 19.851], [-13.406, -8.755, 19.851], [-8.176, -7.629, 19.851], [-6.432, -16.636, 19.851], [-9.919, -12.696, 19.851], [-11.663, -17.762, 19.851], [-13.697, -7.254, 21.996], [-8.466, -20.202, 21.996], [-6.723, -15.135, 21.996], [-10.21, -11.194, 21.996], [-11.953, -16.261, 21.996], [-5.851, -12.602, 21.996], [-9.338, -8.661, 21.996], [-7.594, -17.669, 21.996], [-11.082, -13.728, 21.996], [-12.825, -18.794, 21.996], [-11.953, -9.224, 21.996], [-6.723, -8.098, 21.996], [-13.697, -14.291, 21.996], [-8.466, -13.165, 21.996], [-10.21, -18.232, 21.996], [-7.594, -10.631, 21.996], [-11.082, -6.69, 21.996], [-9.338, -15.698, 21.996], [-12.825, -11.757, 21.996], [-5.851, -19.639, 21.996]]}, "notes_on_the_results": {"warnings": ["The ceramic's top, from which the height is taken, is at its highest C, and 0.23 Å above the bare face's. Of the atoms in its outer 1 Å, 6 of 15 C have risen by 0.15 to 0.23 Å. The rest have kept their heights within 0.1 Å."]}, "run_times": ["search of a film's placings with PET-MAD (200 atoms): 139 s on 16 vCPUs (Intel Xeon).", "r²SCAN+rVV10 relaxation of a slab, 5 runs (80 to 200 atoms): 57 to 470 s each on 16 vCPUs (AMD EPYC, Intel Xeon)."]}